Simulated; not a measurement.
{"formula": "In7AlSb8", "space_group": "F-43m", "property": "core-level shift in X-ray photoemission", "of": {"line": "In 3d", "reference": "indium, in space group 139"}, "method": {"name": "r²SCAN without spin–orbit coupling, with a core electron taken out of one atom in a supercell of 64 atoms, and the valence electrons relaxed (ΔSCF). Our own script subtracts the reference crystal's result", "program": "VASP 6.6.1, with our DFT code and pydefect 0.10.1 for a charged supercell's images", "known_error": "In our tests on 31 lines of mostly covalent crystals with a gap and no oxygen or halogen, it missed the measured shifts by 0.3 eV on average, usually too high, and by about 0.9 in diamond, AlN and ZnS, while in ionic oxides most shifts were about 1 eV too high."}, "notes": ["The hole leaves the supercell charged. The screening part includes a correction of +0.11 eV for its periodic images, with the electrons' permittivity of 14.4 that our DFT code gives in r²SCAN.", "Counted from the valence band's top, as the known error's measurements of such crystals are too, a shift tells as much of that top as of the atom's charge. Counted from the Fermi level, as most spectra are, the line would lie higher by up to that top's real distance from the conduction band. The top is r²SCAN's, whose error differs between kinds of state, so a small shift between two crystals with unlike tops may be the functional's.", "If the valence band's top is mainly of the p states of Sb, spin–orbit coupling would raise it, and the shift with it, by tenths of an eV.", "The sites of In are numbered as the structure lists them, and a value without a site is the mean over its atoms.", "A positive shift is a higher binding energy than the reference's. The initial-state part is from the level's depth in the ground state, and the screening part is positive where the hole is screened less well than in the reference. Satellites, vibrations and surfaces are left out.", "The level's depth is from the crystal's own cell, and the screening part from two runs of the supercell with the same settings, with the hole and without. There the hole's atom is a species of its own, and the others may have softer PAW files.", "The reference was calculated at its measured structure.", "The remaining notes are on the crystal's structure and ground state.", "The ground state's two gaps alone don't show whether spin–orbit coupling has inverted the bands.", "With spin–orbit coupling a gap in r²SCAN+rVV10 is usually too narrow, unless the bands are inverted, so it needn't be nearer the real one than the gap without."], "caution": "The crystal's structure or ground state is in some doubt; see the notes after the results.", "structure": {"cell": {"a": 12.947}, "sites": [["In", "4a", 0, 0, 0], ["In", "24g", 0.0008, 0.25, 0.25], ["Al", "4b", 0.5, 0.5, 0.5], ["Sb", "16e", 0.3792, 0.3792, 0.3792], ["Sb", "16e", 0.875, 0.875, 0.875]], "relaxed_in": "r²SCAN+rVV10", "starting_structure": "an ordered model of a disordered alloy, made by putting other elements into a structure from the Materials Project or the Crystallography Open Database and relaxing it with the learned potential PET-OMat"}, "values": {"binding_energy_from_the_valence_band_top_eV": 444.1, "binding_energy_shift_eV": 0.2, "initial_state_part_eV": -0.2, "screening_part_eV": 0.4, "binding_energy_from_the_valence_band_top_by_site_eV": {"In1": 444.05, "In2": 444.11}, "binding_energy_shift_by_site_eV": {"In1": 0.15, "In2": 0.21}, "initial_state_part_by_site_eV": {"In1": -0.25, "In2": -0.19}, "screening_part_by_site_eV": {"In1": 0.4, "In2": 0.4}, "counted_from": "the valence band's top", "reference_counted_from": "the Fermi level"}, "ground_state": {"method": "r²SCAN+rVV10", "program": "our DFT code", "energy_above_hull_meV_per_atom": 5, "magnetic_order": "none"}, "notes_on_the_results": {"notes": ["The remaining notes are on the crystal's structure and ground state.", "In r²SCAN+rVV10, a gap as narrow as this crystal's is often half the real one, or less."]}, "run_times": {"this_property": ["Our DFT code, r²SCAN DFPT permittivity and Born charges with their ground state (16 atoms, 4×4×4 k-mesh, 7×7×7 k-mesh for the density and further k-points of its own for the field's response): 1.7 min on 16 vCPUs (AMD EPYC).", "pydefect, image-charge correction: 2 s on 4 vCPUs (Intel Xeon).", "Its runs, timed or not, include those on its reference."]}}